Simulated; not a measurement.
{"formula": "EuF2", "space_group": "Fm-3m", "property": "relaxed structure and ground state", "method": {"name": "PBE0", "program": "our DFT code", "in_general": "The crystal is relaxed with density functional theory in our DFT code, a plane-wave PAW code, using PBE0, a hybrid functional with a quarter of exact exchange, with spin. DFT starts from a learned potential's guess (PET-MAD or PET-OMat) where that lies near the starting structure, and from the starting structure too where the guess goes far. A few collinear magnetic orders are tried wherever a moment survives, and the relaxation keeps the starting symmetry unless such an order lowers it. All this is at 0 K, for perfectly ordered crystals, without zero-point energy, spin–orbit coupling, a Hubbard U or long-range dispersion forces. Here r²SCAN relaxes each crystal first and searches its magnetic orders. PBE0 then relaxes it again on a coarser k-mesh, and its energy is corrected to the usual mesh by the change that r²SCAN shows between the two. In HSE06, where we tested it, that leaves an error of about 2 meV per atom in an insulator, and up to 20 in a metal. Where both functionals give a crystal no moments and a gap of over 0.15 eV, and r²SCAN shows that the coarser mesh displaces its structure, that is corrected in the same way.", "caveats": ["With divalent europium a hybrid's gap can depend on the code. In HSE06, on the same structures of 18 such crystals, VASP's gap was 6 to about 75% narrower than that of our DFT code, with a median of 13%. The difference was mostly about 0.2 eV, so it matters most in narrow gaps. Our DFT code is probably nearer to HSE06's own result, since its all-electron and PAW gaps agreed within 3% in three such crystals, though no independent code has confirmed that."]}, "notes": ["Eu's 4f electrons are in the valence. Functionals often place such levels poorly, and we haven't tested PBE0 on them."], "values": {"volume_Å3_per_atom": 16.73, "density_g_per_cm3": 6.28, "formation_energy_eV_per_atom": -3.988, "band_gap_eV": 3.34, "least_direct_gap_eV": 3.4, "magnetic_order": "antiferromagnetic", "net_spin_moment_μB_per_formula_unit": 0.0, "largest_atomic_spin_moment_μB": 6.82}, "structure": {"cell": {"a": 5.856}, "sites": [["Eu", "4a", 0, 0, 0], ["F", "8c", 0.25, 0.25, 0.25]], "relaxed_in": "PBE0", "starting_structure": "a measured one from the Crystallography Open Database", "before_relaxation": {"space_group": "Fm-3m", "cell": {"a": 5.796}, "sites": [["Eu", "4a", 0, 0, 0], ["F", "8c", 0.25, 0.25, 0.25]]}}, "measured": ["Measured at an unlisted temperature: a = 5.796 Å (Naturwissenschaften 26, 495, 1938; COD 1010395). Cells that old were often given in kX units, and so may be 0.2% too short. The relaxed volume is 3.1% larger."], "notes_on_the_results": {"notes": ["Relaxed EuF₂: space group Fm-3m, 3 atoms in the primitive cell, 16.73 Å³ per atom, 6.28 g/cm³", "Neighbours: Eu has 8 F at 2.54 Å [EuF₈ cube]. F has 4 Eu at 2.54 Å.", "Formation energy: −3.988 eV per atom, from distorted bcc Eu (space group Cmme, antiferromagnetic in the lowest state that our search found in PBE0) and F₂ molecules.", "Magnetism: antiferromagnetic, with no net moment. Spins are opposed in 2/3 of the Eu–Eu pairs at 4.14 Å and in none at 5.86 Å. The spins form alternating (100) layers, 2.9 Å apart. The moments within atomic spheres, whose radii are about 0.4 of each atom's shortest bond and so grow with it, are Eu ±6.82 μB. r²SCAN's lowest order has no gap, so the orders were also searched in r²SCAN with a U, and its best with opposed spins was then relaxed in PBE0, as were parallel spins. In PBE0 it lies 0.8 meV per Eu below them, which is too little to rank them. In r²SCAN itself, the best order with opposed spins lies 1.3 meV per Eu above parallel spins.", "r²SCAN had relaxed the crystal to 16.32 Å³ per atom.", "Band gap (PBE0): 3.34 eV, indirect. The least direct gap is 3.40 eV. That is in the zone of the magnetic cell, which is twice as large as the crystal's primitive cell and folds its bands. On this structure r²SCAN's gap is 0.28 eV, and its least direct gap is 0.32 eV."]}, "run_times": {"this_calculation": ["Our DFT code, r²SCAN single point, 13 runs (spin-polarised): from 2 s (3 atoms, 8×8×8 k-mesh, light settings) to 29 s (6 atoms, 864 k-points) on 4 vCPUs (Intel Xeon), summing to 2.5 min.", "Our DFT code, r²SCAN single point, 2 runs (spin-polarised): 14 s (6 atoms, 2,048 k-points) and 42 s (12 atoms, 1,024 k-points) on 16 vCPUs (Intel Xeon).", "Our DFT code, r²SCAN relaxation (3 atoms, 9×9×9 k-mesh, spin-polarised, 4 steps): 9 s on 4 vCPUs (Intel Xeon).", "Our DFT code, r²SCAN relaxation (3 atoms, 16×16×16 k-mesh, spin-polarised, 2 steps): 9 s on 16 vCPUs (Intel Xeon).", "Our DFT code, r²SCAN+U single point, 10 runs (spin-polarised): from 3 s (3 atoms, 6×6×6 k-mesh) to 38 s (12 atoms, 256 k-points) on 4 vCPUs (Intel Xeon), summing to 1.8 min.", "Our DFT code, PBE0 single point, 7 runs (spin-polarised): from 21 s (3 atoms, 8×8×8 k-mesh) to 3.0 min (6 atoms, 256 k-points) on 16 vCPUs (Intel Xeon), summing to 12 min.", "Our DFT code, PBEsol+U single point, 3 runs (spin-polarised): from 2 s (3 atoms, 4×4×4 k-mesh) to 4 s (6 atoms, 32 k-points) on 4 vCPUs (Intel Xeon), summing to 9 s.", "Our DFT code, PBE0 relaxation, 3 runs (spin-polarised, 4 steps): from 3.5 min (3 atoms, 8×8×8 k-mesh) to 8.7 min (6 atoms, 256 k-points) on 16 vCPUs (Intel Xeon), summing to 16 min.", "Our DFT code, r²SCAN single point with band energies (6 atoms, 864 k-points, bands at 138 k-points, spin-polarised): 35 s on 16 vCPUs (Intel Xeon).", "Our DFT code, r²SCAN single point with band energies (6 atoms, 864 k-points, bands at 12 k-points, spin-polarised): 28 s on 4 vCPUs (Intel Xeon).", "Together these used 8.3 vCPU-hours."]}}